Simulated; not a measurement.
{"formula": "Ni2Pd2Pt5", "space_group": "C2/m", "property": "Bader charges", "method": {"name": "r²SCAN, with Bader's analysis of the density", "program": "our DFT code", "known_error": "In our tests on over 100 crystals, our DFT code's and VASP's mean charges of an element differed by 0.01 e in the median, and by about 0.3 e at most, in perchlorates, where our DFT code's match a calculation with all the electrons."}, "notes": ["Sites are numbered by element in the order of the structure's list, and are given only where an element's atoms differ by 0.05 e or more.", "A Bader charge is not an oxidation state: in a salt it's usually smaller, and in an alloy it also counts how the atoms share the space.", "Our own script averages the atoms' charges, and gives any maximum of the density on a bond between two like atoms of a non-metal or metalloid to those atoms.", "Electrons between the atoms, as in an electride, count as an atom's unless the density has a maximum there.", "The values leave out spin–orbit coupling.", "The remaining notes are on the crystal's structure and ground state.", "r²SCAN can give a metal moments that are too large, or that the real one lacks, and can choose the wrong order."], "structure": {"cell": {"a": 11.694, "b": 3.863, "c": 6.065, "beta": 109.13}, "sites": [["Ni", "4i", 0.3334, 0, 1.0017], ["Pd", "4i", 0.2218, 0, 0.3231], ["Pt", "2a", 0, 0, 0], ["Pt", "4i", 0.1172, 0, 0.6846], ["Pt", "4i", 0.4467, 0, 0.6733]], "relaxed_in": "r²SCAN", "starting_structure": "a calculated one from the Alexandria database"}, "values": {"mean_charges_e": {"Ni": 0.51, "Pd": 0.02, "Pt": -0.21}, "charges_of_unlike_sites_e": {"Pt1": -0.16, "Pt2": -0.27, "Pt3": -0.18}, "mean_basin_volumes_Å3": {"Ni": 10.2, "Pd": 14.2, "Pt": 16.1}}, "ground_state": {"method": "r²SCAN", "program": "our DFT code", "energy_above_hull_meV_per_atom": 40, "magnetic_order": "ferromagnetic"}, "run_times": {"this_property": ["Our DFT code, r²SCAN single point with Bader charges (9 atoms, 864 k-points, spin-polarised): 73 s on 16 vCPUs (AMD EPYC)."]}}